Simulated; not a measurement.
{"formula": "Gd2MgO2Se2", "space_group": "P4_2/nmc", "property": "Bader charges", "method": {"name": "r²SCAN, with Bader's analysis of the density", "program": "our DFT code", "known_error": "In our tests on over 100 crystals, our DFT code's and VASP's mean charges of an element differed by 0.01 e in the median, and by about 0.3 e at most, in perchlorates, where our DFT code's match a calculation with all the electrons."}, "notes": ["A Bader charge is not an oxidation state: in a salt it's usually smaller, and in an alloy it also counts how the atoms share the space.", "Our own script averages the atoms' charges, and gives any maximum of the density on a bond between two like atoms of a non-metal or metalloid to those atoms.", "The remaining notes are on the crystal's structure and ground state.", "The gap in r²SCAN is typically 20 to 30% too narrow, by our tests.", "r²SCAN can choose the wrong magnetic order, or give one to a crystal that really has none."], "values": {"mean_charges_e": {"Gd": 2.07, "Mg": 1.64, "O": -1.36, "Se": -1.54}, "mean_basin_volumes_Å3": {"Gd": 15.8, "Mg": 6.7, "O": 12.5, "Se": 38.1}}, "structure": {"origin_choice": 2, "cell": {"a": 3.898, "c": 18.356}, "sites": [["Gd", "4d", 0.25, 0.25, 0.0629], ["Mg", "2a", 0.75, 0.25, 0.75], ["O", "4c", 0.75, 0.25, 0.5007], ["Se", "4d", 0.25, 0.25, 0.3421]], "relaxed_in": "r²SCAN", "starting_structure": "a calculated one, made by putting other elements into a structure from the Materials Project or the Crystallography Open Database and relaxing it with the learned potential PET-OMat"}, "ground_state": {"method": "r²SCAN", "program": "our DFT code", "energy_above_hull_meV_per_atom": 29, "magnetic_order": "antiferromagnetic"}, "run_times": {"this_property": ["Our DFT code, r²SCAN single point with Bader charges (14 atoms, 128 k-points, spin-polarised): 2.8 min on 4 vCPUs (Intel Xeon)."]}}